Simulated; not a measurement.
{"formula": "Rh5GaB2", "space_group": "Immm", "property": "Bader charges", "method": {"name": "r²SCAN, with Bader's analysis of the density", "program": "our DFT code", "known_error": "In our tests on over 100 crystals, our DFT code's and VASP's mean charges of an element differed by 0.01 e in the median, and by about 0.3 e at most, in perchlorates, where our DFT code's match a calculation with all the electrons."}, "notes": ["Sites are numbered by element in the order of the structure's list, and are given only where an element's atoms differ by 0.05 e or more.", "A Bader charge is not an oxidation state: in a salt it's usually smaller, and in an alloy it also counts how the atoms share the space.", "Our own script averages the atoms' charges, and gives any maximum of the density on a bond between two like atoms of a non-metal or metalloid to those atoms.", "Electrons between the atoms, as in an electride, count as an atom's unless the density has a maximum there."], "caution": "The crystal's structure or ground state is in some doubt; see the notes after the results.", "values": {"mean_charges_e": {"Rh": -0.18, "Ga": 0.52, "B": 0.2}, "charges_of_unlike_sites_e": {"Rh1": -0.1, "Rh2": -0.21}, "mean_basin_volumes_Å3": {"Rh": 14.5, "Ga": 12.4, "B": 6.3}}, "structure": {"cell": {"a": 2.873, "b": 5.535, "c": 12.266}, "sites": [["Rh", "2a", 0, 0, 0], ["Rh", "8l", 0, 0.2531, 0.348], ["Ga", "2d", 0.5, 0, 0.5], ["B", "4i", 0, 0, 0.214]], "relaxed_in": "r²SCAN", "starting_structure": "a calculated one from the Alexandria database"}, "ground_state": {"method": "r²SCAN", "program": "our DFT code", "energy_above_hull_meV_per_atom": 23, "magnetic_order": "antiferromagnetic", "kind_of_order_is_decided_in_this_method": false}, "notes_on_the_results": {"notes": ["The remaining notes are on the crystal's structure and ground state.", "The magnetic order is undecided, since the lowest states are too close to rank with confidence. DFT often gives a metal weak moments that the real one lacks, so this one's may not be real."]}, "run_times": {"this_property": ["Our DFT code, r²SCAN single point with Bader charges (16 atoms, 480 k-points, spin-polarised): 77 s on 16 vCPUs (AMD EPYC)."]}}